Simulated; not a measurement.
{"formula": "Yb2Co2SiC", "space_group": "Immm", "property": "band gap", "method": {"name": "HSE06, without phonons or spin–orbit coupling", "program": "dft", "known_error": "In our tests HSE06 closed several narrow gaps, of up to 0.3 eV, and an optical one of 0.75 eV. A zero can also be false where the real crystal has a lower symmetry."}, "notes": ["The remaining notes are on the crystal's structure and ground state.", "r²SCAN binds trivalent Yb too weakly, by about 0.6 eV for each Yb atom beyond its usual error, and divalent YbCl₂ by 0.4, in our tests against measurement. It also puts Yb's filled 4f levels too high, which narrows the gap of a compound of divalent Yb or closes it."], "caution": "The crystal's structure or ground state is in some doubt; see the notes after the results.", "structure": {"cell": {"a": 3.82, "b": 5.972, "c": 8.535}, "sites": [["Yb", "4i", 0, 0, 0.31], ["Co", "4g", 0, 0.2061, 0], ["Si", "2b", 0, 0.5, 0.5], ["C", "2d", 0.5, 0, 0.5]], "relaxed_in": "r²SCAN", "starting_structure": "a guess, made by putting other elements into another crystal's structure, and relaxing or resizing it with learned potentials"}, "values": {"band_gap_eV": 0.0}, "ground_state": {"method": "r²SCAN", "program": "dft", "energy_above_hull_meV_per_atom": 0, "band_gap_eV": 0.0, "band_gap_with_spin_orbit_eV": 0.0, "magnetic_order": "antiferromagnetic", "kind_of_order_is_decided_in_this_method": false}, "notes_on_the_results": {"notes": ["The remaining notes are on the crystal's structure and ground state.", "The magnetic order is undecided, since the lowest states are too close to rank with confidence. DFT often gives a metal weak moments that the real one lacks, so this one's may not be real.", "Spin–orbit coupling takes the ground state's density of states at the Fermi level from 1.28 to 1.74 per eV per atom. So large a change may come from a sharp peak, and is then unreliable."]}, "run_times": {"this_property": ["HSE06 single point with band energies (12 atoms, 98 k-points, bands at 14 k-points, spin-polarised): 39 min on 16 vCPUs (Intel Xeon).", "HSE06 single point (12 atoms, 98 k-points, spin-polarised): 13 min on 16 vCPUs (Intel Xeon).", "Together these used 14 vCPU-hours."]}}